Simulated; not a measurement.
{"title": "Electromigration barriers: the Al adatom on Al4Ca(101)", "crystal": {"formula": "Al4Ca", "structure": "space group I4/mmm", "space group": "I4/mmm (139)", "r²SCAN conventional cell's edges in Å, and its angles": [4.333, 4.333, 11.192, 90.0, 90.0, 90.0]}, "face": "An ideal cut, bare and relaxed, with no search for a reconstruction or segregation. It has Al outermost. Of this plane's 5 ideal cuts it's the lowest in r²SCAN, at the exact composition. Those cuts are all between whole layers. A face with only part of its top layer wasn't among them, and can be lower.", "method": "Plane-wave PAW DFT, in a periodic slab of 70 atoms, 9.9 Å thick, with its lowest layers held, about 15 Å of vacuum and a dipole correction, at the perfect crystal's lattice at 0 K, with no spin–orbit coupling or zero-point energy. The learned potential PET-MAD proposed the starting structures, and gives none of the values. Structures and vibrations are r²SCAN's, without spin, with 0.25 eV of Gaussian smearing and k-points about 0.26 Å⁻¹ apart. Energies are single points on an interpolated mesh that is twice as fine, extrapolated from 0.15 eV of smearing to none, each with a search for lower electronic and magnetic states at 0.26 Å⁻¹. PBEsol and RPBE take those structures, scaled to their own volumes of the crystal. The smooth cutoff's middle is 360 eV in r²SCAN and 360 eV in the others. The vibrations of form 2 were run separately, in 1 minute on an H100, and aren't among its listed runs.", "lab_check": "This method missed its lab check. The main method differed from 11 measured barriers of a metal's own adatom, on faces of Al, Cu, Ir, Rh and W, by 22% on average (9 too high), and gave no value for 1 more. Our limit for passing is 20%. Vacancies, formation energies and compounds' faces are unchecked.", "our_tests": "In r²SCAN, on pure metals, larger slabs moved 47 defects' easiest barriers on average by 5% of their mean size (0.29 eV at most, and 8 by over 10%), their formation energies by 10% (0.22 eV, and 22), and 39 activation energies by 4% (0.28 eV, and 7). Denser k-points moved barriers and activation energies by under 1% on average, and δD's prefactor by up to twofold. Compounds' faces weren't tested so. A search can miss a lower form or route. ", "about": "As this defect travels it carries 1 Al atom with it. A migration barrier is the highest saddle of the lowest route found on which the defect advances without end, over the lowest form that has the same atoms, which needn't lie on that route. How much it carries depends on its number too, so the activation energy adds its formation energy, with atoms taken from or given to the bulk. That is an effective energy at 300 °C, with the chemical potentials that the bulk's single defects set at the exact composition. δD is its number per area in equilibrium, with its vibrations' entropy, times its diffusion coefficient and an atom's volume, on a terrace with no steps or thermal expansion. Neither δD nor the activation energy is given where it forms for under 0.15 eV in this slab, since a face with so cheap a defect wouldn't stay as it was cut. Rates are from classical harmonic transition-state theory, with the forms in equilibrium with each other, and are poor for barriers under about 0.15 eV. All methods use r²SCAN's vibrations of all the free atoms, in which any mode under 0.7 THz counts as that, but for a saddle's unstable one. Diffusion is that of a walk on the listed hops. A hop with no prefactor of its own takes that of r²SCAN's limiting one, and a form with no vibrations of its own takes the entropy of r²SCAN's lowest. The walk's count of parallel paths can be threefold off. The temperatures stand for a working chip, an accelerated test and the hottest step in making its wiring, at zero pressure. The current's force isn't calculated here. Lengths are in Å, volumes in Å³, charges in e and moments in μB. Bader charges are rough, and are left out where the program found their basins unstable.", "search": {"about": "The potential tried the extra atom's hops, alone and in exchange with a neighbour. The defect could have at most two further misplaced atoms or empty sites, within about 5 Å, and no deeper than 1.6 Å. That width left out its displaced neighbours. It sought no saddle over 7 eV. r²SCAN screened the likely hops by single points, and refined the lowest routes by climbing-image elastic bands.", "on the potential": {"forms": 4, "elastic bands": 47}, "in r²SCAN": {"single points": 14, "relaxations": 5, "elastic bands": 5}}, "supercell": [[10.8328, 6.0007, 0.0], [0.0, 12.0013, 0.0], [0.0, 0.0, 25.0]], "top layers of the clean face, in r²SCAN": {"Al": {}}, "forms, with energies over each method's lowest": [{"form": 1, "energy, eV": {"r²SCAN": 0.0, "PBEsol": 0.04, "RPBE": 0.0}, "in r²SCAN": {"parts": [{"part": "Al adatom", "height over the top": 0.52, "straight beneath": "Al, 9.0 down", "neighbours": {"Al": "1 at 2.66, 2 at 2.67, 1 at 2.76, 2 at 2.86"}}], "structure": {"elements, in order": "Al25Ca5Al36Ca5", "positions": [[2.1666, 5.7382, 6.5], [2.1666, 13.161, 7.0506], [2.1666, 3.5338, 7.9698], [4.3331, 4.9559, 8.5204], [2.1666, 4.1737, 10.5408], [4.3331, 11.7389, 6.5], [4.3331, 7.1604, 7.0506], [4.3331, 9.5345, 7.9698], [6.4997, 10.9566, 8.5204], [4.3331, 10.1744, 10.5408], [6.4997, 5.7382, 6.5], [6.4997, 13.161, 7.0506], [6.4997, 15.5351, 7.9698], [8.6662, 4.9559, 8.5204], [6.4997, 4.1737, 10.5408], [8.6662, 11.7389, 6.5], [8.6662, 7.1604, 7.0506], [8.6662, 9.5345, 7.9698], [0.0, 4.9559, 8.5204], [8.6662, 10.1744, 10.5408], [0.0, 11.7389, 6.5], [0.0, 7.1604, 7.0506], [0.0, 9.5345, 7.9698], [2.1666, 10.9566, 8.5204], [0.0, 10.1744, 10.5408], [4.3331, 13.5658, 9.5306], [6.4997, 7.5652, 9.5306], [8.6662, 13.5658, 9.5306], [0.0, 1.5645, 9.5306], [2.1666, 7.5652, 9.5306], [4.3364, 5.6256, 11.1415], [2.1666, 1.9671, 11.9441], [4.3225, 3.4544, 12.6489], [2.1661, 2.7444, 14.364], [4.2807, 4.198, 15.3085], [2.1675, 12.641, 16.0115], [4.4039, 13.8455, 16.4929], [6.5018, 11.6241, 11.1433], [4.3452, 8.0222, 12.0433], [6.4978, 9.4695, 12.713], [4.3353, 8.728, 14.6168], [6.4857, 10.2335, 15.3419], [4.2956, 6.5763, 16.2093], [6.4392, 7.9588, 16.4618], [8.664, 5.6234, 11.1431], [6.4909, 14.0253, 12.0717], [8.668, 15.4702, 12.7129], [6.5072, 14.7455, 14.6529], [8.68, 16.2347, 15.342], [6.5932, 12.5778, 16.2941], [8.7276, 13.9596, 16.461], [-0.0032, 5.626, 11.1411], [8.6749, 8.0245, 12.0715], [0.0104, 3.4545, 12.648], [8.6589, 8.7455, 14.652], [0.0514, 4.1989, 15.3067], [8.5745, 6.578, 16.2947], [-0.0689, 1.8457, 16.4915], [2.1665, 11.5781, 11.1221], [-0.0117, 8.0224, 12.0433], [2.1668, 9.4466, 12.6951], [-0.0019, 8.7288, 14.6166], [2.1668, 10.2165, 15.3161], [0.038, 6.5767, 16.2076], [2.1668, 7.9695, 16.4893], [2.1665, 3.2289, 16.9761], [-0.0158, 0.0225, 13.5759], [2.1666, 6.0831, 13.5872], [4.3486, 12.0239, 13.5757], [6.5057, 6.0373, 13.6293], [8.66, 12.0376, 13.6289]]}}}, {"form": 2, "energy, eV": {"r²SCAN": 0.05, "PBEsol": 0.0, "RPBE": 0.03}, "in r²SCAN": {"parts": [{"part": "Al adatom", "height over the top": 0.1, "straight beneath": "no atom", "neighbours": {"Al": "4 at 2.71, 1 at 2.82, 1 at 3.01", "Ca": "1 at 3.26"}}], "its vibrations' entropy over form 1's, in k": 0.8, "its share of these defects at 300 °C": 0.43}}], "hops, with energies likewise": [{"hop": 1, "from form": 1, "to form": 2, "moves": ["Al goes 1.86 Å"], "saddle, eV": {"r²SCAN": 0.18, "PBEsol": 0.07, "RPBE": 0.1}}, {"hop": 2, "from form": 2, "to form": 2, "moves": ["Al goes 2.62 Å, from Al's site to off the sites", "Al goes 2.62 Å, from off the sites to Al's site"], "saddle, eV": {"r²SCAN": 0.63, "PBEsol": 0.41, "RPBE": 0.48}, "r²SCAN Vineyard prefactor from form 1, THz": 41.0}, {"hop": 3, "from form": 1, "to form": 2, "moves": ["Al goes 2.81 Å, from Al's site to off the sites", "Al goes 2.62 Å, from off the sites to Al's site"], "saddle, eV": {"r²SCAN": 1.0, "PBEsol": 0.88, "RPBE": 0.88}, "r²SCAN Vineyard prefactor from form 1, THz": 42.0}], "directions": {"along [010]": {"the hops in one period of r²SCAN's route, each in some orientation and sense": [2], "limiting hop": {"r²SCAN": 2, "PBEsol": 2, "RPBE": 2}, "migration barrier, eV": {"r²SCAN": 0.63, "PBEsol": 0.41, "RPBE": 0.48, "spread": "0.23 eV, or 44% of their mean size"}, "form 1 isn't on this route, whose barrier from its own lowest form is, in eV": {"r²SCAN": 0.58, "PBEsol": 0.41, "RPBE": 0.45}, "rates": {"r²SCAN unstable mode, i THz": 0.0, "r²SCAN Vineyard prefactor from form 1, in the fixed cell, THz": 41.0, "prefactor in a method with another limiting hop or lowest form, from r²SCAN's vibrations of those, as used, THz": {"PBEsol": 19.0}, "log10 of the passages over one such saddle each way, per second, over the number of defects in the lowest form": {"100 °C": {"r²SCAN": 5.1, "PBEsol": 7.8, "RPBE": 7.1, "spread": 2.7}, "300 °C": {"r²SCAN": 8.1, "PBEsol": 9.7, "RPBE": 9.4, "spread": 1.6}, "400 °C": {"r²SCAN": 8.9, "PBEsol": 10.2, "RPBE": 10.0, "spread": 1.3}}}, "log10 of the defect's own diffusion coefficient at 300 °C, in cm²/s": {"r²SCAN": -6.9, "PBEsol": -5.1, "RPBE": -5.7}, "limiting saddle, in r²SCAN": {"moving atoms": [{"element": "Al", "off the straight line": 0.26, "neighbours": {"Al": "1 at 2.58, 1 at 2.64, 1 at 2.68, 1 at 2.71, 1 at 2.94, 1 at 3.28", "Ca": "1 at 3.13"}}, {"element": "Al", "neighbours": {"Al": "1 at 2.59, 1 at 2.64, 1 at 2.69, 1 at 2.71, 1 at 2.91", "Ca": "1 at 3.14"}}], "structure": {"elements, in order": "Al25Ca5Al36Ca5", "positions": [[2.1666, 5.7382, 6.5], [2.1666, 13.161, 7.0506], [2.1666, 3.5338, 7.9698], [4.3331, 4.9559, 8.5204], [2.1666, 4.1737, 10.5408], [4.3331, 11.7389, 6.5], [4.3331, 7.1604, 7.0506], [4.3331, 9.5345, 7.9698], [6.4997, 10.9566, 8.5204], [4.3331, 10.1744, 10.5408], [6.4997, 5.7382, 6.5], [6.4997, 13.161, 7.0506], [6.4997, 15.5351, 7.9698], [8.6662, 4.9559, 8.5204], [6.4997, 4.1737, 10.5408], [8.6662, 11.7389, 6.5], [8.6662, 7.1604, 7.0506], [8.6662, 9.5345, 7.9698], [0.0, 4.9559, 8.5204], [8.6662, 10.1744, 10.5408], [0.0, 11.7389, 6.5], [0.0, 7.1604, 7.0506], [0.0, 9.5345, 7.9698], [2.1666, 10.9566, 8.5204], [0.0, 10.1744, 10.5408], [4.3331, 13.5658, 9.5306], [6.4997, 7.5652, 9.5306], [8.6662, 13.5658, 9.5306], [0.0, 1.5645, 9.5306], [2.1666, 7.5652, 9.5306], [4.3331, 5.5162, 11.2437], [2.2584, 2.0364, 12.0113], [4.3361, 3.4887, 13.1477], [2.0364, 2.466, 14.5364], [5.6637, 4.4255, 16.0018], [2.2422, 12.5263, 16.3357], [4.3245, 14.1203, 16.2152], [6.4924, 11.615, 11.1474], [4.3328, 7.9899, 12.0033], [6.4886, 9.4411, 12.6913], [4.3306, 8.6935, 14.5843], [6.4876, 10.1739, 15.3377], [4.3261, 6.6176, 16.2477], [6.5425, 7.9045, 16.5351], [8.6796, 5.6152, 11.1444], [6.4111, 14.0366, 12.0106], [8.6369, 15.4451, 12.7138], [6.6291, 14.4596, 14.5379], [8.5292, 16.1533, 15.4165], [6.4116, 12.5254, 16.3428], [8.6169, 13.8261, 16.4848], [-0.0133, 5.6151, 11.1443], [8.6975, 8.0315, 12.0638], [0.0317, 3.444, 12.7108], [8.668, 8.6832, 14.6594], [0.1287, 4.1527, 15.4154], [8.6593, 6.5352, 16.256], [0.0399, 1.8262, 16.4837], [2.1737, 11.6155, 11.1472], [-0.0297, 8.0304, 12.0629], [2.1769, 9.441, 12.6905], [-0.0082, 8.6837, 14.6571], [2.1737, 10.1734, 15.3359], [-0.0011, 6.5356, 16.2547], [2.1125, 7.9071, 16.5381], [2.9524, 4.4307, 16.0472], [-0.0231, -0.0381, 13.6135], [2.1254, 6.1016, 13.516], [4.3318, 11.9914, 13.6082], [6.5435, 6.1069, 13.5124], [8.689, 11.9612, 13.6129]]}}}, "across [010]": {"the hops in one period of r²SCAN's route, each in some orientation and sense": [3, 1], "limiting hop": {"r²SCAN": 3, "PBEsol": 3, "RPBE": 3}, "migration barrier, eV": {"r²SCAN": 1.0, "PBEsol": 0.88, "RPBE": 0.88, "spread": "0.12 eV, or 13% of their mean size"}, "rates": {"r²SCAN unstable mode, i THz": 2.3, "r²SCAN Vineyard prefactor from form 1, in the fixed cell, THz": 42.0, "prefactor in a method with another limiting hop or lowest form, from r²SCAN's vibrations of those, as used, THz": {"PBEsol": 19.0}, "log10 of the passages over one such saddle each way, per second, over the number of defects in the lowest form": {"100 °C": {"r²SCAN": 0.1, "PBEsol": 1.4, "RPBE": 1.8, "spread": 1.7}, "300 °C": {"r²SCAN": 4.8, "PBEsol": 5.5, "RPBE": 5.9, "spread": 1.1}, "400 °C": {"r²SCAN": 6.1, "PBEsol": 6.7, "RPBE": 7.1, "spread": 1.0}}}, "log10 of the defect's own diffusion coefficient at 300 °C, in cm²/s": {"r²SCAN": -9.5, "PBEsol": -8.7, "RPBE": -8.6}, "limiting saddle, in r²SCAN": {"moving atoms": [{"element": "Al", "off the straight line": 0.24, "neighbours": {"Al": "1 at 2.54, 1 at 2.57, 1 at 2.87, 1 at 2.89, 1 at 3.06", "Ca": "1 at 3.20"}}, {"element": "Al", "off the straight line": 0.41, "neighbours": {"Al": "1 at 2.56, 1 at 2.67, 1 at 2.74, 1 at 2.87, 1 at 2.91"}}], "structure": {"elements, in order": "Al25Ca5Al36Ca5", "positions": [[2.1666, 5.7382, 6.5], [2.1666, 13.161, 7.0506], [2.1666, 3.5338, 7.9698], [4.3331, 4.9559, 8.5204], [2.1666, 4.1737, 10.5408], [4.3331, 11.7389, 6.5], [4.3331, 7.1604, 7.0506], [4.3331, 9.5345, 7.9698], [6.4997, 10.9566, 8.5204], [4.3331, 10.1744, 10.5408], [6.4997, 5.7382, 6.5], [6.4997, 13.161, 7.0506], [6.4997, 15.5351, 7.9698], [8.6662, 4.9559, 8.5204], [6.4997, 4.1737, 10.5408], [8.6662, 11.7389, 6.5], [8.6662, 7.1604, 7.0506], [8.6662, 9.5345, 7.9698], [0.0, 4.9559, 8.5204], [8.6662, 10.1744, 10.5408], [0.0, 11.7389, 6.5], [0.0, 7.1604, 7.0506], [0.0, 9.5345, 7.9698], [2.1666, 10.9566, 8.5204], [0.0, 10.1744, 10.5408], [4.3331, 13.5658, 9.5306], [6.4997, 7.5652, 9.5306], [8.6662, 13.5658, 9.5306], [0.0, 1.5645, 9.5306], [2.1666, 7.5652, 9.5306], [4.3425, 5.6001, 11.1635], [2.138, 1.9944, 12.0024], [4.3096, 3.4403, 12.7105], [2.0865, 2.7866, 14.4931], [4.3337, 4.0319, 15.4534], [1.7693, 12.5169, 15.8784], [4.1459, 11.9166, 16.6516], [6.5155, 11.625, 11.137], [4.3585, 8.01, 12.0268], [6.484, 9.4872, 12.7322], [4.4118, 8.681, 14.603], [6.43, 10.3196, 15.3825], [4.4089, 6.5197, 16.1889], [6.539, 7.9757, 16.4295], [8.6506, 5.6166, 11.139], [6.5052, 14.0354, 12.048], [8.6691, 15.4847, 12.7469], [6.5807, 14.8117, 14.6082], [8.7491, 16.2732, 15.3994], [6.5134, 12.7421, 16.2575], [8.7407, 13.9953, 16.5536], [-0.0021, 5.6328, 11.1453], [8.6407, 8.0203, 12.063], [-0.0295, 3.4606, 12.6547], [8.6539, 8.7856, 14.6153], [-0.0407, 4.2742, 15.2646], [8.8167, 6.6865, 16.2826], [0.0378, 2.1902, 16.7492], [2.1597, 11.6067, 11.111], [-0.0095, 8.0304, 12.0678], [2.197, 9.4494, 12.6512], [0.0107, 8.7432, 14.6374], [2.2928, 10.1719, 15.2859], [0.0415, 6.617, 16.2299], [2.2605, 7.9078, 16.4692], [2.9142, 2.4648, 17.0895], [-0.0666, -0.02, 13.4873], [2.1889, 6.0648, 13.5956], [4.3429, 12.0884, 13.4626], [6.5134, 6.0279, 13.6511], [8.6293, 12.0668, 13.6328]]}}}}, "for reference, copper's adatom on (111), calculated alike": {"migration barrier, eV": {"r²SCAN": 0.05, "PBEsol": 0.05, "RPBE": 0.05}, "activation energy, with its formation, eV": {"r²SCAN": 0.94, "PBEsol": 0.99, "RPBE": 0.75}}, "doubts": ["Some of these results are doubtful; see the notes after them."], "notes_on_the_results": {"doubts": ["In r²SCAN the Al adatom on (101) forms for under 0.15 eV, so in equilibrium this face wouldn't stay as it was cut.", "In r²SCAN the Ca adatom on (101) forms for under 0.15 eV, so in equilibrium this face wouldn't stay as it was cut."]}, "run_times": ["r²SCAN relaxation of the crystal, and its stresses in each functional, in the DFT code (5 atoms): 65 s on 16 vCPUs (AMD EPYC).", "r²SCAN relaxation of the clean face in the DFT code (14 atoms): 12 s on 16 vCPUs (Intel Xeon).", "r²SCAN relaxation, 3 runs (70 to 71 atoms): 20 to 35 s each on 16 vCPUs (Intel Xeon).", "r²SCAN single point, with a search for lower electronic states, in the DFT code, 6 runs (70 to 71 atoms): 116 to 1,328 s each on 16 vCPUs (AMD EPYC, Intel Xeon).", "PBEsol single point, with a search for lower electronic states, in the DFT code (70 atoms): 26 s on one H100.", "RPBE single point, with a search for lower electronic states, in the DFT code (70 atoms): 30 s on one H100.", "r²SCAN vibrations in the DFT code (70 atoms): 19 s on one H100.", "search for forms and paths on a learned potential (71 atoms): 372 s on 16 vCPUs (AMD EPYC).", "r²SCAN single points on proposed structures in the DFT code, 3 runs (71 atoms): 8 to 22 s each on one H100.", "r²SCAN relaxation, 3 runs (71 atoms): 10 to 11 s each on one H100.", "r²SCAN climbing-image elastic band in the DFT code, 4 runs (71 atoms): 15 to 24 s each on one H100.", "r²SCAN climbing-image elastic band in the DFT code (71 atoms): 153 s on 16 vCPUs (AMD EPYC).", "PBEsol single point, with a search for lower electronic states, in the DFT code, 5 runs (71 atoms): 59 to 191 s each on 16 vCPUs (AMD EPYC, Intel Xeon).", "RPBE single point, with a search for lower electronic states, in the DFT code, 5 runs (71 atoms): 70 to 187 s each on 16 vCPUs (AMD EPYC, Intel Xeon).", "r²SCAN vibrations, for some of the atoms, in the DFT code, 6 runs (71 atoms): 503 to 1,304 s each on 16 vCPUs (AMD EPYC, Intel Xeon).", "r²SCAN vibrations, for some of the atoms, in the DFT code (71 atoms): 35 s on one H100."]}